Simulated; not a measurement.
{"formula": "MnF4", "space_group": "I4_1/a", "property": "electronic permittivity and Born charges", "method": {"name": "HSE06 perturbation theory, with the ions held, on the structure from r²SCAN+U (U = 1.7 eV on Mn), in its magnetic order", "program": "dft", "known_error": "In our tests of HSE06 on 15 magnetic insulators, beside four in which it gave no value or didn't finish, the electronic permittivity was typically 6% from the measured one, and no crystal's mean error was much over 10%, except in two compounds of Eu, whose values were 20 and 51% too high."}, "notes": ["The indices and the reflectance, at normal incidence, hold well below the gap and above the vibrations, and the polarisability is by Clausius and Mossotti's relation. A single permittivity is a mean over directions, and the single index and the reflectance follow from the mean electronic permittivity. The principal indices are listed lowest first, and the birefringence is their spread.", "Tensors have x along a and y in the plane of a and b, and a Born tensor is that of the atom at its site's listed position, with a row for each direction of the field. An element's sites are numbered in the structure's order.", "The structure's stability wasn't tested in HSE06.", "The remaining notes are on the crystal's structure and ground state.", "In our tests on five chlorides and bromides, the gap in r²SCAN with a U was up to 1.5 eV too narrow. We have tested no fluoride, whose gap may be several eV too narrow.", "r²SCAN+U can choose the wrong magnetic order, or give one to a crystal that really has none."], "caution": "The crystal's structure or ground state is in some doubt; see the notes after the results.", "structure": {"origin_choice": 2, "cell": {"a": 12.611, "c": 6.061}, "sites": [["Mn", "16f", 0.1203, 0.12, 0.2634], ["F", "16f", 0.0254, 0.3822, 0.2194], ["F", "16f", 0.0296, 0.3612, 0.7993], ["F", "16f", 0.1128, 0.0206, 0.4535], ["F", "16f", 0.1308, 0.017, 0.0264]], "relaxed_in": "r²SCAN+U (U = 1.7 eV on Mn)", "starting_structure": "a calculated one from the Materials Project"}, "values": {"electronic_permittivity": 2.71, "refractive_index": 1.65, "principal_refractive_indices": [1.581, 1.676, 1.676], "birefringence": 0.094, "reflectance_below_the_gap": 0.059, "electronic_polarisability_Å3_per_formula_unit": 5.21, "electronic_permittivity_tensor": [[2.81, 0, 0], [0, 2.81, 0], [0, 0, 2.5]], "born_charges_e": [{"site": "Mn", "mean": 3.91, "tensor": [[4.31, 0, 0.2], [0.01, 4.17, 0.01], [0.7, 0.06, 3.25]]}, {"site": "F1", "mean": -1.28, "tensor": [[-2.46, 0.08, 0.99], [0.05, -0.48, -0.02], [0.96, -0.03, -0.91]]}, {"site": "F2", "mean": -0.71, "tensor": [[-0.94, -0.06, -0.47], [-0.05, -0.44, -0.02], [-0.43, -0.01, -0.75]]}, {"site": "F3", "mean": -0.71, "tensor": [[-0.41, -0.03, 0.02], [-0.05, -0.94, 0.5], [0.01, 0.4, -0.77]]}, {"site": "F4", "mean": -1.21, "tensor": [[-0.44, 0.05, 0.02], [0.08, -2.37, -0.86], [0.04, -0.82, -0.83]]}]}, "ground_state": {"method": "r²SCAN+U", "program": "dft", "energy_above_hull_meV_per_atom": 0, "magnetic_order": "antiferromagnetic", "kind_of_order_is_decided_in_this_method": false}, "notes_on_the_results": {"notes": ["The remaining notes are on the crystal's structure and ground state.", "The magnetic order is undecided, since the lowest states are too close to rank with confidence.", "The gap depends on the order: in r²SCAN+U and on the same k-points, another state, with a net moment of 3.0 μB per formula unit, has a gap that is 0.26 eV narrower."]}, "run_times": {"this_property": ["HSE06 single point (40 atoms, 3×3×3 k-mesh, spin-polarised): 3.0 min on 16 vCPUs (AMD EPYC).", "HSE06 DFPT permittivity and Born charges with their ground state (40 atoms, 3×3×3 k-mesh, spin-polarised): 45 min on 32 vCPUs (AMD EPYC).", "Together these used 25 vCPU-hours."]}}